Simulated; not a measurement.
{"formula": "ScTi4Rh5", "space_group": "P4/mmm", "property": "relaxed structure and formation energy", "method": {"name": "r²SCAN", "program": "dft", "known_error": "On alloys and other crystals with few anions or none in our tests, it missed measured formation enthalpies by 0.05 eV per atom and volumes by 1.5% on average. Its competing phases and elements may have used any of our builds. Put on one zero, their energies agreed within 0.13 meV per atom in nine of ten, but about one magnetic run in fifty ended in another state."}, "notes": ["A learned potential took the relaxation's first steps, and DFT finished it. No distortion of lower symmetry was looked for, except any that an order of spins or orbitals brings, so the crystal may be unstable against one.", "The hull is built from a list of measured and predicted phases of these elements, in the same method. Most of those were relaxed by a learned potential and then loosely by DFT, which in a few left the potential's cell as it was.", "In our tests the cohesive energies of 22 transition metals missed by 0.4 eV per atom on average, and a compound carries its elements' errors in proportion.", "The states at the Fermi level are averaged over about 0.1 eV.", "A label such as Ti1 counts that element's sites, in the structure's order.", "The formation energy is relative to hcp Sc (ferromagnetic in r²SCAN, unlike the real metal; the moments lower that metal by about 40 meV per Sc atom), ω-Ti (lower in r²SCAN than its usual form) and fcc Rh.", "Our list of phases has no other structure of this formula, so none was compared."], "structure": {"cell": {"a": 3.028, "c": 16.516}, "sites": [["Sc", "1a", 0, 0, 0], ["Ti", "2g", 0, 0, 0.2058], ["Ti", "2g", 0, 0, 0.4023], ["Rh", "1d", 0.5, 0.5, 0.5], ["Rh", "2h", 0.5, 0.5, 0.1147], ["Rh", "2h", 0.5, 0.5, 0.3061]], "relaxed_in": "r²SCAN", "before_relaxation": {"source": "a calculated one from the Alexandria database", "space_group": "P4/mmm", "cell": {"a": 3.104, "c": 15.994}, "sites": [["Sc", "1a", 0, 0, 0], ["Ti", "2g", 0, 0, 0.2068], ["Ti", "2g", 0, 0, 0.4025], ["Rh", "1d", 0.5, 0.5, 0.5], ["Rh", "2h", 0.5, 0.5, 0.1126], ["Rh", "2h", 0.5, 0.5, 0.3066]]}}, "values": {"formation_energy_eV_per_atom": -0.84, "energy_above_hull_meV_per_atom": 26, "cohesive_energy_eV_per_atom": 5.84, "band_gap_eV": 0.0, "states_at_fermi_level_per_eV_per_atom": 1.04, "unenhanced_sommerfeld_coefficient_mJ_per_K2_per_mol_of_atoms": 2.44, "density_g_per_cm3": 8.23, "volume_Å3_per_atom": 15.14, "magnetic_order": "none", "dimensions_of_bonding": 3, "is_polar": false, "nearest_neighbours_Å": {"Ti–Rh": 2.62, "Sc–Rh": 2.86}, "neighbours": {"Sc": "8 Rh at 2.86 Å, 4 Sc at 3.03 Å and 2 Ti at 3.40 Å", "Ti1": "8 Rh (4 at 2.62 and 4 at 2.71 Å), 5 Ti (4 at 3.03 and 1 at 3.24 Å) and 1 Sc at 3.40 Å", "Ti2": "8 Rh (4 at 2.67 and 4 at 2.68 Å) and 6 Ti (4 at 3.03, 1 at 3.23 and 1 at 3.24 Å)", "Rh1": "8 Ti at 2.68 Å and 4 Rh at 3.03 Å", "Rh2": "4 Ti at 2.62 Å, 4 Sc at 2.86 Å and 4 Rh at 3.03 Å", "Rh3": "8 Ti (4 at 2.67 and 4 at 2.71 Å) and 4 Rh at 3.03 Å"}, "lowest_mixture_of_other_formulas": [{"formula": "TiRh", "space_group": "Cmcm", "share_of_atoms": 0.8, "formation_energy_eV_per_atom": -0.814, "structure_is_by_analogy": true}, {"formula": "ScRh", "space_group": "Pm-3m", "share_of_atoms": 0.2, "formation_energy_eV_per_atom": -1.075, "structure_is_from": "the Materials Project"}], "energy_above_that_mixture_meV_per_atom": 26}, "notes_on_the_results": {"notes": ["No lower state came from starting with parallel or opposed spins."]}, "run_times": {"relaxation_and_ground_state": ["The learned potential PET-MAD, first guess at the structure, which DFT may not use (10 atoms): 12 s on 4 vCPUs (AMD EPYC).", "r²SCAN single point, 15 runs (10 atoms): from 10 s (256 k-points, light settings) to 32 s (256 k-points, spin-polarised, light settings) on 4 vCPUs (AMD EPYC), summing to 5.2 min.", "r²SCAN single point, 4 runs (20 atoms, 128 k-points, spin-polarised, light settings): 15 to 21 s each on 16 vCPUs (AMD EPYC), summing to 74 s.", "r²SCAN relaxation, 2 runs (10 atoms): 15 s (288 k-points, 8 steps) and 16 s (576 k-points, 6 steps) on 16 vCPUs (AMD EPYC).", "r²SCAN single point with band energies (10 atoms, 324 k-points, bands at 162 k-points): 10 s on 16 vCPUs (AMD EPYC).", "Together these used 52 vCPU-minutes."]}}